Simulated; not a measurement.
{"material": "amorphous Al₅₁La₃₆Zn₁₃ oxide", "family": "silicate glasses and oxynitrides", "design": {"base": "Al", "second": "La", "second_percent": 36, "third": "Zn", "third_percent": 13, "fourth": null, "fourth_percent": 0, "nitrogen": 0}, "nominal_atomic_percent": {"Al": 20.94, "La": 14.78, "O": 58.93, "Zn": 5.34}, "method": "One cell of this glass, which learned potentials quenched from the melt and DFT then relaxed. One cell's values scatter about the glass's. Springs kept the hot anions from pairing. So fast a quench leaves more disorder than a real glass has, and the composition may really crystallise or unmix. VASP then calculated the cells in r²SCAN+rVV10 at one k-point, without spin. A cell counts as relaxed if no force is over 0.15 eV/Å. A learned potential proposes how the ions follow a strain or a field, and directions in which it slides are pinned. That can leave one cell's modulus a fifth too high. The moduli are Voigt's averages, an upper bound. Neighbours are counted within 1.32 times the cation's usual distance to its three nearest anions, and their means are over the cations. The mean bond length averages each kind of bond's median. The formation energy is from the elements' crystals and molecules, whose runs had their own cutoff and k-meshes, with no correction. The electrons' responses are plain r²SCAN's. The spectrum is of independent electrons on a finer mesh, with the empty bands raised by HSE06's shift. Tauc's line is fitted where α is 30,000 to 200,000 per cm, and no gap is given where it ends well below the cells' lowest transitions. The index is at 633 nm, from ε∞ in a finite field, with that spectrum's dispersion.", "check_against_measurements": {"summary": "Against measurements on dense films and bulk glasses of oxides and oxynitrides, this method's mean error, and its root-mean-square error in a change, were: density 1% low and 5% (45 cases); Young's modulus 18% low and 21% (29 cases); index 1% high and 3% (34 cases); dielectric constant κ 3% low and 37% (76 cases); Tauc gap 13% low and 23% (31 cases, and 1 with no value). Over amorphous materials of all sorts, they were 1% high and 2% for 50 bond lengths, and 1% high and 13% for 53 coordination numbers. No formation energy or thermal conductivity was compared.", "properties": {"density": {"bar": "met", "least_change_taken_as_resolved": "12%"}, "Young's modulus": {"bar": "missed, with an error in a change of 21% (23% among films), against a bar of 11% and 64% for predicting no change", "least_change_taken_as_resolved": "26%"}, "refractive index": {"bar": "missed, with an error in a change of 4.1% among films, against a bar of 3.5% and 19% for predicting no change", "least_change_taken_as_resolved": "7%"}, "dielectric constant κ": {"bar": "missed, with an error in a change of 37% (45% among films), against a bar of 15% and 90% for predicting no change", "least_change_taken_as_resolved": "45%"}, "Tauc gap": {"bar": "missed, with an error in a change of 23%, against a bar of 9% and 39% for predicting no change", "least_change_taken_as_resolved": "26%"}, "mean bond length": {"bar": "missed, with an error in a change of 2.7% among films, against a bar of 2% and 22% for predicting no change", "least_change_taken_as_resolved": "4%"}, "mean coordination number": {"bar": "missed, with an error in a change of 13% (15% among films), against a bar of 10% and 69% for predicting no change", "least_change_taken_as_resolved": "17%"}}}, "known_limit": "In the comparison with measurements, five of nine films with much La or Zr had a calculated κ of 1.6 to 1.8 times the measured one, though two of LaLuO₃ had a third too little. So a rise in κ that comes from adding either may not be real.", "atoms_in_the_cell": {"Al": 21, "La": 15, "O": 59, "Zn": 5}, "density_g_per_cm3": 4.732, "youngs_modulus_gpa": 74.91, "mean_coordination": 5.22, "mean_bond_length_angstrom": 2.163, "formation_energy_ev_per_atom": -3.25, "static_dielectric_constant": 14.896, "refractive_index": 1.857, "tauc_gap_ev": 5.553, "bulk_modulus_gpa": 73.058, "shear_modulus_gpa": 28.181, "electronic_dielectric_constant": 3.37, "hse06_gap_between_levels_at_gamma_ev": 5.144, "failures": [], "structure_from_the_learned_potential": {"cubic_cell_side_angstrom": 11.121, "positions_angstrom": {"Al": [[1.652, 5.7, 5.664], [4.23, 10.718, 0.13], [7.4, 3.296, 10.089], [1.231, 9.796, 0.472], [7.75, 0.945, 0.153], [10.298, 8.859, 2.354], [2.552, 5.208, 8.736], [10.569, 1.791, 0.838], [11.014, 2.796, 5.807], [1.383, 6.712, 10.89], [8.213, 5.933, 2.276], [1.416, 8.411, 4.203], [4.384, 6.474, 6.757], [3.88, 5.765, 3.692], [8.745, 7.859, 7.785], [4.803, 3.542, 7.97], [8.079, 9.637, 5.056], [5.08, 2.567, 4.542], [4.447, 1.005, 7.059], [7.093, 6.413, 10.493], [1.662, 0.077, 6.062]], "La": [[6.694, 5.261, 4.813], [10.42, 4.765, 8.13], [8.404, 2.948, 2.701], [0.929, 4.283, 2.354], [4.945, 4.153, 1.104], [2.406, 2.362, 10.272], [9.829, 6.805, 4.938], [6.923, 8.996, 1.742], [10.244, 0.234, 8.796], [6.24, 9.214, 9.029], [2.624, 0.843, 2.638], [2.37, 9.03, 8.491], [7.903, 2.055, 6.538], [4.614, 9.333, 4.983], [10.439, 0.354, 3.933]], "O": [[0.352, 10.127, 1.967], [0.332, 4.538, 5.82], [10.795, 6.608, 10.406], [10.073, 6.898, 7.277], [6.952, 4.705, 2.435], [6.784, 10.633, 11.046], [2.467, 11.044, 0.427], [4.137, 9.869, 9.701], [1.224, 10.13, 4.714], [4.324, 6.279, 2.093], [4.899, 2.582, 6.314], [4.454, 8.119, 7.325], [4.648, 4.147, 3.858], [3.037, 8.453, 3.594], [8.236, 1.544, 9.688], [3.374, 10.918, 6.412], [4.687, 6.667, 5.018], [1.76, 5.238, 0.587], [3.914, 4.319, 9.319], [8.347, 6.291, 0.601], [7.039, 2.544, 0.591], [2.882, 2.864, 1.558], [2.23, 5.413, 4.054], [10.205, 2.389, 7.324], [8.897, 9.215, 8.888], [9.342, 9.332, 3.8], [9.569, 5.143, 3.102], [2.838, 5.592, 6.976], [4.369, 1.09, 4.017], [0.936, 10.687, 7.537], [6.359, 4.834, 10.5], [2.22, 6.809, 9.325], [6.596, 9.76, 4.146], [4.599, 9.763, 1.578], [0.402, 1.825, 2.345], [9.718, 2.478, 4.655], [1.972, 8.176, 0.594], [8.029, 8.304, 6.225], [8.721, 0.003, 5.733], [8.689, 4.364, 9.541], [9.209, 8.771, 1.034], [5.453, 5.146, 7.193], [7.55, 6.899, 8.777], [0.165, 7.661, 3.173], [3.813, 1.93, 8.393], [0.406, 9.591, 10.06], [8.263, 4.627, 6.426], [1.155, 7.383, 5.624], [10.147, 3.516, 0.903], [6.191, 7.83, 10.93], [6.408, 3.005, 8.583], [1.118, 1.597, 5.362], [9.084, 0.908, 1.341], [0.22, 1.384, 10.482], [4.617, 1.307, 10.968], [1.284, 4.051, 8.92], [7.71, 7.081, 3.473], [5.933, 0.243, 7.662], [6.85, 2.722, 4.493]], "Zn": [[5.653, 1.229, 9.384], [3.587, 8.051, 1.714], [9.782, 5.116, 11.083], [9.928, 8.385, 10.411], [7.265, 5.116, 8.011]]}}, "structure_relaxed_by_dft": {"cubic_cell_side_angstrom": 11.122, "positions_angstrom": {"Al": [[1.659, 5.697, 5.668], [4.258, 10.729, 0.131], [7.411, 3.294, 10.084], [1.227, 9.817, 0.47], [7.736, 0.941, 0.159], [10.29, 8.873, 2.356], [2.561, 5.209, 8.753], [10.564, 1.777, 0.847], [11.012, 2.804, 5.809], [1.374, 6.722, 10.896], [8.224, 5.936, 2.278], [1.423, 8.407, 4.194], [4.384, 6.476, 6.758], [3.878, 5.758, 3.681], [8.752, 7.859, 7.787], [4.803, 3.541, 7.979], [8.079, 9.629, 5.063], [5.08, 2.571, 4.551], [4.454, 1.0, 7.069], [7.1, 6.42, 10.488], [1.674, 0.078, 6.06]], "La": [[6.689, 5.271, 4.814], [10.427, 4.775, 8.132], [8.41, 2.953, 2.707], [0.903, 4.284, 2.362], [4.955, 4.147, 1.083], [2.399, 2.353, 10.274], [9.842, 6.805, 4.938], [6.908, 8.991, 1.733], [10.239, 0.233, 8.788], [6.222, 9.197, 9.005], [2.636, 0.861, 2.623], [2.362, 9.028, 8.499], [7.899, 2.052, 6.542], [4.601, 9.344, 4.966], [10.452, 0.352, 3.962]], "O": [[0.341, 10.141, 1.962], [0.33, 4.541, 5.821], [10.789, 6.618, 10.401], [10.095, 6.913, 7.285], [6.967, 4.709, 2.435], [6.737, 10.648, 11.047], [2.483, 11.047, 0.429], [4.135, 9.889, 9.698], [1.248, 10.13, 4.707], [4.337, 6.272, 2.083], [4.894, 2.581, 6.319], [4.459, 8.127, 7.323], [4.656, 4.142, 3.848], [3.042, 8.432, 3.583], [8.222, 1.522, 9.685], [3.38, 10.917, 6.413], [4.676, 6.658, 5.016], [1.736, 5.249, 0.599], [3.919, 4.315, 9.341], [8.347, 6.297, 0.601], [7.039, 2.55, 0.583], [2.883, 2.867, 1.546], [2.233, 5.391, 4.058], [10.197, 2.393, 7.324], [8.89, 9.224, 8.886], [9.348, 9.332, 3.815], [9.588, 5.145, 3.095], [2.835, 5.597, 6.99], [4.379, 1.09, 4.008], [0.933, 10.688, 7.53], [6.379, 4.837, 10.481], [2.229, 6.811, 9.342], [6.599, 9.757, 4.14], [4.601, 9.759, 1.582], [0.389, 1.83, 2.355], [9.72, 2.484, 4.654], [1.959, 8.192, 0.589], [8.025, 8.296, 6.232], [8.717, 11.119, 5.754], [8.713, 4.345, 9.54], [9.191, 8.794, 1.041], [5.446, 5.145, 7.199], [7.567, 6.896, 8.782], [0.163, 7.673, 3.168], [3.824, 1.925, 8.405], [0.403, 9.597, 10.057], [8.266, 4.658, 6.414], [1.166, 7.383, 5.615], [10.139, 3.503, 0.896], [6.181, 7.827, 10.924], [6.418, 3.012, 8.577], [1.11, 1.595, 5.371], [9.069, 0.91, 1.352], [0.217, 1.358, 10.493], [4.619, 1.329, 10.984], [1.287, 4.055, 8.92], [7.727, 7.077, 3.487], [5.945, 0.235, 7.658], [6.852, 2.721, 4.506]], "Zn": [[5.676, 1.218, 9.398], [3.586, 8.041, 1.693], [9.788, 5.116, 11.086], [9.918, 8.4, 10.417], [7.26, 5.099, 8.019]]}}, "run_times": ["melt and quench on the learned potential PET-MAD-S 1.6 (with VASP's single points, to correct its pressure), 6 runs (100 to 102 atoms): 4,861 to 9,520 s each on 4 vCPUs (AMD EPYC, Intel Xeon).", "r²SCAN+rVV10 relaxation in VASP, 6 runs (100 to 102 atoms): 621 to 2,802 s each on 16 vCPUs (AMD EPYC, Intel Xeon).", "r²SCAN response to a field in VASP, 4 runs (100 to 102 atoms): 1,791 to 4,669 s each on 16 vCPUs (AMD EPYC, Intel Xeon).", "r²SCAN+rVV10 force constants in VASP, 4 runs (100 to 102 atoms): 1,702 to 2,348 s each on 16 vCPUs (AMD EPYC, Intel Xeon).", "r²SCAN+rVV10 elastic constants in VASP, 5 runs (100 to 102 atoms): 2,816 to 4,461 s each on 16 vCPUs (AMD EPYC, Intel Xeon).", "HSE06 levels in VASP, 4 runs (100 to 102 atoms): 283 to 1,061 s each on 16 vCPUs (AMD EPYC, Intel Xeon).", "r²SCAN optical spectrum in VASP, 4 runs (100 to 102 atoms): 846 to 1,370 s each on 16 vCPUs (AMD EPYC, Intel Xeon).", "r²SCAN+rVV10 elastic constants in VASP, with no result: 3,131 s on 16 vCPUs (AMD EPYC)."]}